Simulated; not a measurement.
{"formula": "Pb2MgNpO8", "space_group": "Cmmm", "property": "refractive index and optical absorption", "method": {"name": "r²SCAN by independent particles, moved to HSE06's gap, without excitons, local fields, phonons or spin–orbit coupling", "program": "dft", "known_error": "We have no test on magnets, and in our tests on 54 other crystals with direct gaps over 1.2 eV, it missed the refractive index measured below the gap by 3% on average."}, "notes": ["Spin–orbit coupling, which is left out, splits a partly filled f shell, and may change the gap and this spectrum markedly.", "The onsets share the error of HSE06's gap. We have no test on such magnets, and in our tests on four magnetic dioxides of actinides HSE06 missed the measured gap by 0.3 eV on average.", "The remaining notes are on the crystal's structure and ground state.", "A partly filled 5f shell has several states in r²SCAN, and a calculation can end in one that is up to 0.1 eV per atom above the lowest, with another gap and another ranking of the magnetic orders.", "The ground state's moments on neptunium are the spins alone, without the orbital moments that spin–orbit coupling brings. The real moments on neptunium, and their order, may be quite different, or they may vanish.", "r²SCAN puts the filled 5f levels of neptunium too high and the empty ones too low, so the real gap may be much wider than r²SCAN's, as it was by 1.5 to 2 eV in our tests of three dioxides.", "With spin–orbit coupling a gap in r²SCAN is usually too narrow, so it needn't be nearer the real one than the gap without.", "r²SCAN can choose the wrong magnetic order, or give one to a crystal that really has none."], "caution": "Some of these results are doubtful; see the notes after them.", "structure": {"cell": {"a": 7.081, "b": 7.076, "c": 6.492}, "sites": [["Pb", "4k", 0, 0, 0.2419], ["Mg", "2b", 0.5, 0, 0], ["Np", "2c", 0.5, 0, 0.5], ["O", "4g", 0.2023, 0, 0], ["O", "4h", 0.1933, 0, 0.5], ["O", "8n", 0, 0.3161, 0.2632]], "relaxed_in": "r²SCAN", "starting_structure": "a calculated one from the Alexandria database"}, "values": {"refractive_index_at_long_wavelengths": 2.16, "electronic_permittivity": 4.64, "refractive_index_at_589_nm": 2.23, "refractive_index_at_589_nm_by_polarisation": {"along a": 2.17, "along b": 2.18, "along c": 2.34}, "birefringence_at_long_wavelengths": 0.166, "birefringence_at_589_nm": 0.171, "abbe_number": 20, "onset_of_direct_absorption_at_1_per_μm_eV": 3.66, "onset_above_band_gap_eV": 0.69, "onset_of_direct_absorption_at_10_per_μm_eV": 4.11, "direct_absorption_at_589_nm_per_μm": 0, "efficiency_of_an_ideal_solar_cell_0.5_μm_thick_by_direct_absorption_percent": 1.4}, "ground_state": {"method": "r²SCAN", "program": "dft", "energy_above_hull_meV_per_atom": 35, "magnetic_order": "antiferromagnetic"}, "notes_on_the_results": {"notes": ["Every transition is moved up by 1.58 eV, which makes the least direct gap 3.02 eV, as in HSE06. The band gap in HSE06 is 2.97 eV, and without phonons nothing is absorbed between the two.", "The transition across r²SCAN's least direct gap is forbidden or nearly so: its Kane energy 2|p|²/m is under 0.01 eV. The first transition at that point whose mean Kane energy is 1 eV or more lies 2.53 eV higher.", "Direct absorption that is under 1 per μm, but can still matter in a thick piece, begins at the least direct gap of 3.02 eV.", "Some polarisation reaches 1 per μm at 3.19 eV, but from 3.24 to 3.46 eV none does, and only at 3.83 eV do they all. By axis, it is first reached at 3.19 eV along a, 3.83 eV along b and 3.64 eV along c. In between, the strongest absorption falls back to 0.77 per μm, at 3.30 eV.", "Up to 10 eV, the mean ε₂, smoothed by 0.1 eV, has a peak of 5.8 at 6.6 eV.", "Sunlight (AM1.5G) offers 2.0 mA/cm² above the band gap of 2.97 eV, of which a film 500 nm thick on a mirror, with no reflection at its front, absorbs 0.6. With only the radiative loss of a perfect absorber with that gap, a film's efficiency would be 1.4%. That is as uncertain as the absorption near the edge.", "The shift exceeds the gap that it corrects, so the strength of the absorption near the edge is uncertain. Where that absorption is strong, the index is uncertain too, even at long wavelengths. In a magnet one shift for all transitions is crude, and those within an ion's own shell, which colour many such crystals, are missing. With Pb and Np, spin–orbit coupling could lower the edge by anything from almost nothing to about 1.2 eV, and no value from this spectrum is corrected for that. If p, d or f levels of Pb and Np form a band edge, spin–orbit coupling mixes them, which can brighten a weak or forbidden transition, though not one that parity forbids, and can shrink the spread between polarisations. r²SCAN misplaces the f levels of Np, so the transitions from or to them are unreliable.", "A weaker band lies below the main absorption, and the onset at 1 per μm may be either's."]}, "run_times": {"this_property": ["HSE06 single point with band energies, 2 runs (24 atoms, 24 k-points, bands at 7 k-points, spin-polarised): 7.6 to 9.7 min each on 16 vCPUs (Intel Xeon).", "PBEsol+U single point, 2 runs (24 atoms, 8 k-points, spin-polarised): 26 to 34 s each on 4 vCPUs (Intel Xeon).", "PBEsol+U search for the lowest filling of the orbitals (24 atoms, 8 k-points, spin-polarised, light settings): 18 s on 4 vCPUs (Intel Xeon).", "r²SCAN single point with independent-particle optics, 2 runs (24 atoms, 128 k-points, spin-polarised): 98 s (1 k-point for the optics, 55 empty bands) and 39 min (95 empty bands, k·p interpolation between the k-points) on 16 vCPUs (Intel Xeon).", "Together these used 16 vCPU-hours."]}}